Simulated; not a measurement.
{"film": "NiSi", "face": "NiSi(010)", "precursor": "NiCp(NO)", "co_reactants": ["SiCl4", "H2"], "abbreviations": {"CpH": "cyclopentadiene, C5H6", "Cp": "cyclopentadienyl, C5H5"}, "about": "A calculated cycle of thermal atomic layer deposition (ALD), in growth on one face of the film itself, so it says nothing of nucleation on another material. Its values are calculated, and use a measurement only where they say so. The precursor and the process may never have been tried, and volatility wasn't calculated. * marks an adsorbed species, (g) a gas and (s) a solid. Formulas show which atoms are joined, and no multiple bonds.", "caveat": "In rev-vdW-DF2's tests of this slab with Cl, CO and an adatom, a finer k-mesh than the energies' moved an energy of adsorption by up to 0.01 eV (0.9%), a wider cell (where the site was the same) by 0.05 eV (3.9%), and more held layers by 0.03 eV (2.3%), where the percentages are of those energies' mean size. Large adsorbates in the wide cell also shift the top atoms sideways, by up to 0.5 Å, which those tests don't cover. ", "series": ["Thermal ALD on NiSi(010) with SiCl4 and then H2, in which the metal's precursor changes", "Thermal ALD on NiSi(010) from NiCp(NO), in which the co-reactant changes", "Thermal ALD from NiCp(NO) and SiCl4 and then H2, in which the film or its face changes"], "conditions": "NiCp(NO) at 10 Pa for 2 s, then SiCl4 at 100 Pa for 10 s, then H2 at 100 Pa for 10 s, each followed by 5 s in vacuum.", "method": {"slab": "The slab was cut from the crystal at rev-vdW-DF2's lattice (a = 5.156, b = 3.364, c = 5.600 Å), and is 6.7 Å thick, with its lowest 40% of atoms held and Ni and Si outermost. In rev-vdW-DF2 its surface energy is 16% above that of the lowest face that was tried, (111), at chemical potentials midway between those of the film's equilibria with its two neighbouring solids.", "dft": "Plane-wave PAW DFT in our DFT code. Each adsorbed fragment and each step was calculated alone on a slab about 11 to 14 Å wide. Learned potentials proposed poses and paths, and rev-vdW-DF2 gave the structures and the adsorbates' harmonic vibrations. r²SCAN+rVV10, optB88-vdW and RPBE are single points on those. optB88-vdW is close kin to rev-vdW-DF2, so their agreement shows little. RPBE has no dispersion, and can leave a molecule unbound on those structures, which acts as a false barrier to its landing, so its kinetics means little for bulky precursors.", "network": "The steps were listed by rule: the loss of each ligand, the scissions of small fragments, chosen transfers of H and of ligands, and the ways to volatile products. A step outside that list may be faster. A metal complex or silane that any of our cycles doses is taken only in the pose in which it lands, even where a step makes it on the face. Some have a form that is lower by 0.2 to about 2 eV, so such a step can be far too slow. A larger ligand breaks down only by the one or two routes that a rough search with the learned potential PET-MAD found easiest, and takes H in one order. That choice matters: for one Ru precursor, adding other cycles' carbon fragments cut the growth 7 to 600 times, and the precursor's own deposition thousands of times.", "rates": "Harmonic transition-state theory, on the adsorbates' own modes less a saddle's lowest, with those under 50 cm⁻¹ raised to that, and ideal gases with their full entropy. There's no tunnelling, and equivalent paths count once. Diffusion and a molecule's landing in its adsorbed state are assumed to have no barrier. An atom joins or leaves a solid, with no barrier, as a bare adatom. On a flat face a lone one usually lies well above the solid, so the last ligand may leave more easily at a real step or island. A metal atom can also do so with one of the face's O, as at a kink, and in a further run with one halogen. Either can give etching, which may or may not be real. Where DFT's layers of a compound film's own elements, or of Al or Zn, gather into islands, atoms also pass straight between those and the solids, which can speed etching as well as growth, though a step's values are a lone adatom's. Other atoms first have to leave theirs.", "simulation": "Our own mean-field rate equations, with 15 sites a nm² and nothing fitted to measurements, ran from the clean face for up to 100 cycles. Residues can go on building up for thousands, so even a growth that isn't marked as still changing may later fall, or stop. By-products never return, one with a metal, Si or B but no C or H leaves no faster than its vapour pressure in that functional allows (where it isn't also a reactant, and the calculated solids and 100 Pa of O2 can make it up; RPBE's is often many powers of ten above the others', and can give false etching), and the face keeps its structure. In a cycle, residues stay on top and block the face, and a solid that their chemical potentials favour is only noted. The precursor was also run by itself, on the steps that all its cycles on this face share, and once more with its metal's carbides, nitrides, oxides and phosphides free to grow and one atomic layer of the film within reach. Any carbon of its own can also become graphite, with no barrier, in a third such run, and in no other. In those three its own O, and its N except on a nitride, are crowded as its other fragments are. No other solid has a surface of its own, so the model can miss the growth of an oxide that ends a real window. The cycles ended sooner only where they repeated exactly, or were very slow to integrate. Any others are marked as still changing if their deposit varied by over 5% plus 0.005 atoms a nm² in the last 30, unless they swing. A swing's mean can depend on the time steps. The metal and each calculated compound of the film's two elements can grow, with no barrier to nucleation or to mixing, though a bare metal atom reaches a compound only through its pure solid, and one atomic layer of the earlier film can react in each cycle, or in the whole of a reactant's run by itself. Many windows rest on that depth. Si or B that nothing takes up stays adsorbed, so its dose limits itself by assumption. Bare foreign adatoms that are under 1e-20 a site name no solid, unless the face also holds islands of them, or bare carbon chains.", "crowding": "A fragment's binding weakens as in DFT's layers of it, or of one with the same two or more atoms other than H, and steeply beyond the densest, which a small cell can make too sharp for a large ligand. Any other, and NH3, is raised by the layer's spreading pressure times its van der Waals footprint, and if it's volatile by at most its binding. Any attraction in DFT's layers is left out, unless single atoms gather into islands. A gas with a calculated vapour pressure counts as volatile above 1e-4 Pa, a sharp switch that can itself start or stop the growth. Only this cycle's own layers lend their curves, so another cycle on this face may crowd the same fragment differently. A molecule that may lie on top of the layer takes almost no room, so one that evaporates slowly can pile up past a layer. A metal complex's saddle is raised as its reactants are, and any other by the mean of its two sides. There are no hydrogen bonds between unlike species, so NH3 and H2O are hindered too much. In 5678 of our rev-vdW-DF2 calculations of a fragment or a saddle in a layer of another, made after this rule was chosen, the mean rise was 0.52 eV, and 0.80 eV by this rule, whose mean error was 0.50 eV (77% of the rises' mean size). 40% of those layers were of O, CO, Cl or F, and 75% on pure metals. A full layer can jam, since a step's products need their whole size in it, which can give a false lack of growth. Growth can be very sensitive to those sizes: making one residue 7% smaller cut one cycle's a hundredfold, and giving fragments that differ only in H their own sizes, in place of one, moved some onsets by over 200 K, in several functionals alike. The model also assumes that H crowds only H, that bare metal atoms crowd only each other, that a co-reactant's own O, N, halogen, Si, B, Al or Zn species crowd only each other (but for O beside a halide or oxide precursor), and that all the rest crowd each other. In DFT's layers those groups do crowd each other. The assumption stands in for a real layer's defects and for reactions on top of it, so the groups' amounts can add up to more than a real face holds. One further run has a single group. Where a layer was calculated in two cells, and its lone fragment binds more strongly in the wider one than in the narrower, that gain is left out, as is any smaller repulsion."}, "checks_against_measurements": ["This model missed our pass mark against published processes (70% of each outcome right, and temperatures within 50 K, better than guessing their median and 75% in order). So did an earlier version, whose cases guided its changes. It ran at its own doses, on flat faces, and is fitted to no case, but wasn't built blind to any. Growth counted, self-limited or not, at any temperature that the paper tried, unless one foreign solid stayed favoured. The figures are rev-vdW-DF2's. Its new cases are too few for a pass. Of 6 processes that grew the metal, it grew it in 3, but all of those are just old cases with one more dose. In 6 that grew an oxide or a nitride, it grew no metal, but nothing else either. For 7 precursors, its temperatures of decomposition were a mean 219 K from the published ones (42% of the absolute temperature; +162 K with its sign), or 120 K (23%; +40 K) if their carbon can become graphite, against 85 K for guessing their median. Many of the published ones are only upper bounds, and one is disputed. On the old cases, which are no test of the changes, it grew the metal in 19 of the 24 that did (RPBE in 4, and rev-vdW-DF2 in 2 if every adsorbate crowds every other), and wrongly in 3 of the 11 that didn't. It was off by 78 K (16%; +58 K) in 18 lowest reported temperatures of growth, against 47 K for guessing, and by 267 K (50%; +255 K) in 8 of decomposition, or 126 K (24%; +37 K) with graphite, against 86 K. Temperatures outside 50 to 650 °C count as those ends, and without graphite 9 of the 15 precursors didn't decompose below 650 °C. Most of the processes that grew the metal burn the ligands of Ru, Rh or Ir, and none confirms the model's growth from a chloride, or of a silicide or an aluminide.", "The model also missed our pass mark on published processes for Co, Cu, Ni, Pt, W and four nitrides, with no silicide or aluminide among them. They were listed beforehand, but the model was then changed after runs on closely related cycles, and a few weren't calculated. In rev-vdW-DF2 it grew the metal in 13 of 15 that did (7 if every adsorbate crowds every other, and 4 in RPBE), though two of those were only a Cu precursor's own decomposition. The count stayed at 13 until more of nitrogen's steps were added, which made it 14, but that came after these results had been seen, so the gain is no test. It grew the metal in just 2 of 12 more that had been set aside as poorer tests. It grew a conducting nitride in 2 of 10 that did, and only from 450 °C. Of 28 that gave an oxide, another nitride or nothing, it wrongly grew the conductor in 11 (4 with that crowding), and nothing in 14. With O₂ or O₃ as the only co-reactant, all 12 processes of Co, Cu, Ni and W really gave oxides, but it gave the metal in 7. It was off by a mean 122 K (23% of the absolute temperature; +89 K with its sign) in 11 lowest reported temperatures of growth, most of all on the nitrides, against 79 K for guessing their median. In 11 temperatures of decomposition, many only bounds and none on Cu or Ni, it was off by 264 K (51%; +264 K), or 135 K (26%; +84 K) with graphite, against 66 K. Those figures count as 650 °C the 2 that didn't grow below that, and the 7 that didn't decompose (1 with graphite).", "Against the tabulated enthalpies of 26 whole reactions of 12 precursors (halides, carbonyls and RuO₄), for each molecule of precursor, the mean absolute error was 1.57 eV (47% of the mean size) in rev-vdW-DF2, 1.59 (47%) in r²SCAN+rVV10, 1.94 (57%) in optB88-vdW and 1.76 (52%) in RPBE. Every one was too far uphill in every method, so the methods' spread doesn't show this error. VASP repeated three of them in all but RPBE, and was a further 0.05 to 0.36 eV uphill (2% to 13% of the error). In rev-vdW-DF2, 93 differences between them of over 0.3 eV (5.1 on average) were 15% off, and 95% had the right sign. So rev-vdW-DF2 missed our pass mark (0.5 eV and 15%). For 3 that burn two precursors' ligands, the mean absolute error was 5.53 eV (8.9% of the mean size) in rev-vdW-DF2, 4.46 (7.1%) in r²SCAN+rVV10, 5.67 (9.1%) in optB88-vdW and 4.88 (7.8%) in RPBE. So rev-vdW-DF2 missed our pass mark (the same).", "Against 15 barriers of small molecules on Ru, Rh, Ir and NiAl, derived from measurements (three are those of functionals that match molecular beams, one of them RPBE), the mean absolute error was 0.41 eV (46% of the mean size) in rev-vdW-DF2, 0.50 (55%) in r²SCAN+rVV10, 0.35 (39%) in optB88-vdW and 0.16 (18%) in RPBE. On average rev-vdW-DF2 put the 7 from the gas 0.56 eV (77%) too low, the 5 splittings on the surface 0.29 eV (31%) too low and the 3 recombinations 0.28 eV (22%) too high. In rev-vdW-DF2, 29 differences between them of over 0.2 eV (0.87 on average) were 58% off, and 86% had the right sign. So rev-vdW-DF2 missed our pass mark (0.2 eV and 25%, with differences under 50% off and 85% right in sign). RPBE met it. Trends between faces are barely tested. No measured case had a halogen, a precursor or a large ligand, or was on Mo or a silicide.", "Against 9 binding energies of H, O and small molecules on Ru, Rh and Ir, derived from measurements, the mean absolute error was 0.33 eV (29% of the mean size) in rev-vdW-DF2, 0.49 (43%) in r²SCAN+rVV10, 0.33 (29%) in optB88-vdW and 0.29 (25%) in RPBE. In rev-vdW-DF2, all of them were too strong. RPBE's error is mostly that of NH₃ and two alkanes, which it binds too weakly or not at all. In rev-vdW-DF2, 7 differences between them of over 0.2 eV (0.61 on average) were 25% off, and 100% had the right sign. So rev-vdW-DF2 missed our pass mark (0.2 eV and 25%, with differences under 50% off and 85% right in sign). Trends between faces are barely tested. No measured case had a halogen, a precursor or a large ligand, or was on Mo or a compound."], "this_network": {"fragments": 101, "steps": {"with a saddle": 138, "with no saddle on their lowest proposed path": 3, "with an estimated top": 2, "dropped, since a fragment of theirs falls apart by itself": 1}, "layers": 24}, "how_steps_are_given": "Each functional's list is the reaction energy and the barrier (electronic, in eV), and log10 of the rate constant per second at 200, 300 and 400 °C. All are for the bare face, and count from reactants that lie apart, so crowding changes them. A rate is the constant times each reactant's coverage, and a landing's is for one site at its dose's pressure. The bonds and the prefactor are rev-vdW-DF2's, and the prefactor goes with the electronic barrier at 300 °C. The lists of fastest steps rank only scissions, chosen transfers and desorption, and not additions or most other reverse steps, which may be faster.", "cycle": {"simulation": "rev-vdW-DF2's at 375 °C", "outcome": "self-limited growth, with solid SiO2 favoured", "its last cycle's balance for each Ni atom, to two figures, without traces but with side reactions, which an endless supply of gas can make huge": "NiCp(NO)(g) + 0.93 SiCl4(g) + 4.9 H2(g) → 0.039 Ni3Si2(s) + 0.028 Ni2Si(s) + 0.82 NiSi(s) + CpH(g) + 3.7 HCl(g) + NH3(g) + H2O(g)", "route": "One closed route along that cycle's net flows, for one unit of NiSi. Others run beside it, so its net reaction needn't be the balance.", "net": {"reaction": "NiCp(NO)(g) + SiCl4(g) + 5 H2(g) → NiSi(s) + CpH(g) + 4 HCl(g) + NH3(g) + H2O(g)", "electronic energy, and free energy at 200, 300 and 400 °C with each gas at 1 bar, in eV": {"rev-vdW-DF2": [-1.24, -1.15, -1.24, -1.32], "r²SCAN+rVV10": [-1.45, -1.36, -1.45, -1.53], "optB88-vdW": [-0.93, -0.84, -0.93, -1.0], "RPBE": [-1.28, -1.19, -1.28, -1.36]}, "agreement": "The functionals agree on the sign at 300 °C, where they differ by up to 0.52 eV, or 42% of its mean size.", "by_other_methods": {"about": "Enthalpy at 298 K, partly from measurement. The gases and the solid's free atoms are in each method, in Gaussians, with rev-vdW-DF2's vibrations. The atoms condense by their elements' measured enthalpies of sublimation (CRC Handbook, 2000), and a compound forms from its elements in rev-vdW-DF2. It has no spin–orbit coupling, whose lowering of a heavy atom would put deposition further downhill. No rate or simulation uses it. Against the tabulated enthalpies of 12 reductions of gaseous halides and oxides by H₂, the mean absolute error was 0.46 eV (20% of the mean size) in ωB97M-V, 0.55 (23%) in ωB97M(2) and 0.35 (15%) in CCSD(T). So ωB97M-V missed our pass mark (0.5 eV and 15%). On the 26 reactions by which the slabs' methods were checked, the mean absolute error was 0.72 eV (21% of the mean size) in ωB97M-V, 0.85 (25%) in ωB97M(2) and 0.32 (9.4%) in CCSD(T). On the 3 that burn ligands, the mean absolute error was 1.68 eV (2.7% of the mean size) in ωB97M-V, 1.68 (2.7%) in ωB97M(2) and 0.32 (2.1%) in CCSD(T) (on the 1 that gave a value). No scored case had Rh or Ir. The double hybrid ωB97M(2) can break down on Ni and Co complexes: it gives 4.0 eV for Ni(CO)4 → Ni + 4 CO, over twice CCSD(T)'s 1.9. No scored case had Co.", "enthalpy_at_25_°C_eV": {"CCSD(T)": -1.28, "ωB97M-V": -2.55, "ωB97M(2)": -0.74}}}, "doses": [{"dose": "NiCp(NO)", "sum": "NiCp(NO)(g) + 2 Si* → NiSi(s) + cyclo[CH(Si)CHCHCHCH]* + N* + O*", "steps": [{"step": "NiCp(NO)(g) → NiCp(NO)*", "rev-vdW-DF2": [-2.83, 0.0, 3.8, 3.8, 3.7], "r²SCAN+rVV10": [-3.32, 0.0, 3.8, 3.8, 3.7], "optB88-vdW": [-2.93, 0.0, 3.8, 3.8, 3.7], "RPBE": [-1.33, 0.0, 3.8, 3.8, 3.7]}, {"step": "NiCp(NO)* → Ni(Cp)* + NO*", "rev-vdW-DF2": [-0.76, 0.29, 9.9, 10.5, 10.8], "r²SCAN+rVV10": [-0.9, 0.28, 10.0, 10.5, 10.8], "optB88-vdW": [-0.61, 0.28, 10.0, 10.5, 10.9], "RPBE": [-0.42, 0.3, 9.8, 10.4, 10.7], "bonds_at_the_saddle": "Ni–N 2.35 Å", "log10_prefactor": 13.0}, {"step": "Ni(Cp)* → Ni* + (Cp)*", "rev-vdW-DF2": [-0.24, 0.73, 5.4, 6.7, 7.6], "r²SCAN+rVV10": [-0.34, 0.82, 4.5, 5.9, 6.9], "optB88-vdW": [-0.26, 0.71, 5.7, 6.9, 7.8], "RPBE": [-0.2, 0.81, 4.6, 6.0, 7.0], "bonds_at_the_saddle": "Ni–C 2.64 Å", "log10_prefactor": 13.1}, {"step": "(Cp)* + Si* → cyclo[CH(Si)CHCHCHCH]*", "rev-vdW-DF2": [0.33, 0.81, 5.3, 6.8, 7.8], "r²SCAN+rVV10": [0.38, 0.97, 3.5, 5.3, 6.6], "optB88-vdW": [0.29, 0.75, 5.9, 7.3, 8.3], "RPBE": [0.43, 0.81, 5.2, 6.7, 7.8], "bonds_at_the_saddle": "Si–C 2.58 Å", "log10_prefactor": 13.9}, {"step": "NO* → N* + O*", "rev-vdW-DF2": [-3.03, 0.23, 11.2, 11.6, 11.9], "r²SCAN+rVV10": [-3.25, 0.24, 11.1, 11.5, 11.8], "optB88-vdW": [-3.1, 0.21, 11.4, 11.7, 12.0], "RPBE": [-2.95, 0.21, 11.4, 11.8, 12.0], "bonds_at_the_saddle": "N–O 1.83 Å", "log10_prefactor": 13.6}, {"step": "Ni* → Ni(s)", "reaction_energy_eV": {"rev-vdW-DF2": 0.43, "r²SCAN+rVV10": 0.46, "optB88-vdW": 0.39, "RPBE": 0.47}}, {"step": "Ni(s) + Si* → NiSi(s)", "reaction_energy_eV": {"rev-vdW-DF2": -0.71, "r²SCAN+rVV10": -0.65, "optB88-vdW": -0.7, "RPBE": -0.67}}]}, {"dose": "SiCl4", "sum": "SiCl4(g) + 3 Si* → 4 SiCl*", "steps": [{"step": "SiCl4(g) → SiCl4*", "rev-vdW-DF2": [-0.39, 0.0, 4.8, 4.8, 4.7], "r²SCAN+rVV10": [-0.46, 0.0, 4.8, 4.8, 4.7], "optB88-vdW": [-0.5, 0.0, 4.8, 4.8, 4.7], "RPBE": [0.28, 0.28, -1.5, -0.7, -0.1]}, {"step": "SiCl4* → SiCl3* + Cl*", "rev-vdW-DF2": [-1.26, 0.47, 7.4, 8.2, 8.8], "r²SCAN+rVV10": [-1.45, 0.51, 6.9, 7.9, 8.5], "optB88-vdW": [-1.21, 0.51, 7.0, 7.9, 8.6], "RPBE": [-0.81, 0.82, 3.6, 5.1, 6.2], "bonds_at_the_saddle": "Si–Cl 2.15 Å", "log10_prefactor": 12.4}, {"step": "SiCl3* → SiCl2* + Cl*", "rev-vdW-DF2": [-0.71, 0.1, 11.0, 11.2, 11.3], "r²SCAN+rVV10": [-0.87, 0.12, 10.9, 11.1, 11.2], "optB88-vdW": [-0.66, 0.17, 10.3, 10.6, 10.8], "RPBE": [-0.67, 0.31, 8.8, 9.4, 9.8], "bonds_at_the_saddle": "Si–Cl 2.67 Å", "log10_prefactor": 12.1}, {"step": "SiCl2* → SiCl* + Cl*", "rev-vdW-DF2": [-0.34, 0.41, 8.3, 9.1, 9.6], "r²SCAN+rVV10": [-0.32, 0.52, 7.1, 8.1, 8.8], "optB88-vdW": [-0.3, 0.41, 8.3, 9.1, 9.6], "RPBE": [-0.4, 0.43, 8.1, 8.9, 9.4], "bonds_at_the_saddle": "Si–Cl 2.30 Å", "log10_prefactor": 12.7}, {"step": "Cl* + Si* → SiCl*", "times": "3", "rev-vdW-DF2": [-0.02, 0.46, 7.5, 8.4, 9.0], "r²SCAN+rVV10": [0.08, 0.62, 5.8, 7.0, 7.8], "optB88-vdW": [-0.05, 0.42, 7.9, 8.7, 9.3], "RPBE": [-0.17, 0.45, 7.6, 8.5, 9.1], "bonds_at_the_saddle": "Si–Cl 2.17 Å", "log10_prefactor": 12.4}]}, {"dose": "H2", "sum": "cyclo[CH(Si)CHCHCHCH]* + 5 H2(g) + 4 SiCl* + N* + O* → CpH(g) + 4 HCl(g) + NH3(g) + H2O(g) + 5 Si*", "steps": [{"step": "cyclo[CH(Si)CHCHCHCH]* → (Cp)* + Si*", "rev-vdW-DF2": [-0.33, 0.47, 8.8, 9.7, 10.3], "r²SCAN+rVV10": [-0.38, 0.6, 7.5, 8.6, 9.4], "optB88-vdW": [-0.29, 0.46, 9.0, 9.9, 10.4], "RPBE": [-0.43, 0.39, 9.8, 10.5, 11.0], "bonds_at_the_saddle": "Si–C 2.58 Å", "log10_prefactor": 13.9}, {"step": "H2(g) → H2*", "times": "5", "rev-vdW-DF2": [-0.1, 0.0, 4.6, 4.6, 4.6], "r²SCAN+rVV10": [-0.2, 0.0, 5.6, 5.4, 5.3], "optB88-vdW": [-0.05, 0.0, 4.1, 4.2, 4.3], "RPBE": [0.11, 0.11, 2.4, 2.8, 3.1]}, {"step": "H2* → 2 H*", "times": "5", "rev-vdW-DF2": [-0.8, 0.35, 9.9, 10.4, 10.8], "r²SCAN+rVV10": [-1.01, 0.33, 10.0, 10.5, 10.8], "optB88-vdW": [-0.84, 0.4, 9.4, 10.0, 10.4], "RPBE": [-0.77, 0.39, 9.4, 10.0, 10.4], "bonds_at_the_saddle": "H–H 1.38 Å", "log10_prefactor": 13.5}, {"step": "(Cp)* + H* → CpH*", "rev-vdW-DF2": [-0.05, 0.89, 4.3, 6.0, 7.1], "r²SCAN+rVV10": [0.06, 1.03, 2.9, 4.8, 6.1], "optB88-vdW": [-0.06, 0.88, 4.4, 6.0, 7.2], "RPBE": [-0.05, 0.88, 4.5, 6.1, 7.2], "bonds_at_the_saddle": "C–H 1.70 Å", "log10_prefactor": 13.8}, {"step": "CpH* → CpH(g)", "rev-vdW-DF2": [2.32, 2.32, -5.2, -1.1, 1.8], "r²SCAN+rVV10": [2.72, 2.72, -9.6, -4.6, -1.2], "optB88-vdW": [2.23, 2.23, -4.3, -0.3, 2.5], "RPBE": [1.05, 1.05, 8.3, 10.1, 11.4], "log10_prefactor": 19.3}, {"step": "SiCl* + H* → HCl* + Si*", "times": "4", "note": "Its top isn't a converged saddle, but is held where a learned potential's was.", "rev-vdW-DF2": [1.57, 1.57, -2.2, 0.8, 2.8], "r²SCAN+rVV10": [1.74, 1.74, -4.0, -0.7, 1.6], "optB88-vdW": [1.63, 1.63, -2.9, 0.1, 2.1], "RPBE": [1.62, 1.62, -3.4, -0.5, 1.6], "log10_prefactor": 14.6}, {"step": "HCl* → HCl(g)", "times": "4", "rev-vdW-DF2": [0.23, 0.23, 11.7, 12.0, 12.2], "r²SCAN+rVV10": [0.28, 0.28, 11.2, 11.6, 11.8], "optB88-vdW": [0.26, 0.26, 11.5, 11.8, 12.1], "RPBE": [-0.13, 0.0, 13.0, 13.1, 13.1], "log10_prefactor": 14.1}, {"step": "H* + N* → NH*", "rev-vdW-DF2": [-0.16, 1.19, 0.9, 3.1, 4.6], "r²SCAN+rVV10": [-0.1, 1.38, -1.1, 1.4, 3.2], "optB88-vdW": [-0.13, 1.26, 0.2, 2.5, 4.1], "RPBE": [-0.25, 1.2, 0.8, 3.0, 4.5], "bonds_at_the_saddle": "N–H 1.53 Å", "log10_prefactor": 13.6}, {"step": "NH* + H* → NH2*", "rev-vdW-DF2": [0.29, 1.36, -0.4, 2.0, 3.7], "r²SCAN+rVV10": [0.41, 1.58, -2.8, 0.0, 2.0], "optB88-vdW": [0.33, 1.42, -1.1, 1.4, 3.2], "RPBE": [0.21, 1.35, -0.4, 2.0, 3.7], "bonds_at_the_saddle": "N–H 1.54 Å", "log10_prefactor": 13.9}, {"step": "NH2* + H* → NH3*", "rev-vdW-DF2": [0.31, 0.93, 3.9, 5.5, 6.7], "r²SCAN+rVV10": [0.4, 1.02, 2.9, 4.7, 6.0], "optB88-vdW": [0.36, 0.97, 3.4, 5.2, 6.4], "RPBE": [0.22, 0.87, 4.5, 6.1, 7.1], "bonds_at_the_saddle": "N–H 1.46 Å", "log10_prefactor": 13.7}, {"step": "NH3* → NH3(g)", "rev-vdW-DF2": [1.11, 1.11, 5.1, 7.0, 8.2], "r²SCAN+rVV10": [1.31, 1.31, 3.0, 5.2, 6.8], "optB88-vdW": [1.07, 1.07, 5.5, 7.3, 8.5], "RPBE": [0.6, 0.6, 10.5, 11.4, 12.1], "log10_prefactor": 16.7}, {"step": "H* + O* → OH*", "rev-vdW-DF2": [0.49, 1.49, -1.9, 0.8, 2.6], "r²SCAN+rVV10": [0.55, 1.73, -4.4, -1.3, 0.9], "optB88-vdW": [0.56, 1.6, -3.0, -0.1, 1.9], "RPBE": [0.38, 1.53, -2.3, 0.5, 2.4], "bonds_at_the_saddle": "O–H 1.37 Å", "log10_prefactor": 13.9}, {"step": "OH* + H* → H2O*", "rev-vdW-DF2": [1.04, 1.2, 0.4, 2.6, 4.1], "r²SCAN+rVV10": [1.22, 1.34, -1.1, 1.3, 3.0], "optB88-vdW": [1.13, 1.28, -0.4, 1.9, 3.5], "RPBE": [1.02, 1.21, 0.3, 2.4, 4.0], "bonds_at_the_saddle": "O–H 1.23 Å", "log10_prefactor": 13.1}, {"step": "H2O* → H2O(g)", "rev-vdW-DF2": [0.6, 0.6, 9.9, 10.9, 11.6], "r²SCAN+rVV10": [0.77, 0.77, 8.1, 9.4, 10.3], "optB88-vdW": [0.57, 0.57, 10.3, 11.2, 11.8], "RPBE": [0.15, 0.15, 13.0, 13.1, 13.1], "log10_prefactor": 16.2}]}]}, "competing_reactions": {"fastest_steps_of_each_reactant_and_ligand": {"NiCp(NO)*": [{"step": "NiCp(NO)* → Ni(Cp)* + NO*", "values": "as above"}, {"step": "NiCp(NO)* → Ni(NO)* + (Cp)*", "note": "Its lowest proposed path only rose, with no saddle, so the barrier is a lower bound for that path.", "rev-vdW-DF2": [-0.49, 0.84, 4.6, 6.1, 7.1], "r²SCAN+rVV10": [-0.68, 0.97, 3.1, 4.9, 6.1], "optB88-vdW": [-0.34, 0.82, 4.8, 6.2, 7.3], "RPBE": [-0.19, 0.96, 3.3, 5.0, 6.2], "log10_prefactor": 13.4}, {"step": "NiCp(NO)* → Ni(cyclo[CCHCHCHCH])(NO)* + H*", "rev-vdW-DF2": [-0.12, 1.38, -0.3, 1.9, 3.5], "r²SCAN+rVV10": [-0.29, 1.4, -0.6, 1.7, 3.3], "optB88-vdW": [-0.07, 1.45, -1.1, 1.3, 3.0], "RPBE": [0.33, 1.6, -2.7, -0.1, 1.8], "bonds_at_the_saddle": "C–H 1.52 Å", "log10_prefactor": 14.1}, {"step": "NiCp(NO)* → NiCp(NO)(g)", "rev-vdW-DF2": [2.83, 2.83, -12.3, -7.1, -3.5], "r²SCAN+rVV10": [3.32, 3.32, -17.5, -11.4, -7.2], "optB88-vdW": [2.93, 2.93, -13.3, -8.0, -4.3], "RPBE": [1.33, 1.33, 3.8, 6.1, 7.8], "log10_prefactor": 17.8}], "SiCl4*": [{"step": "SiCl4* → SiCl4(g)", "rev-vdW-DF2": [0.39, 0.39, 12.1, 12.6, 13.0], "r²SCAN+rVV10": [0.46, 0.46, 11.4, 12.1, 12.5], "optB88-vdW": [0.5, 0.5, 10.9, 11.6, 12.1], "RPBE": [-0.28, 0.0, 13.0, 13.1, 13.1], "log10_prefactor": 16.1}, {"step": "SiCl4* → SiCl3* + Cl*", "values": "as above"}], "H2*": [{"step": "H2* → H2(g)", "rev-vdW-DF2": [0.1, 0.1, 13.0, 13.1, 13.1], "r²SCAN+rVV10": [0.2, 0.2, 13.0, 13.1, 13.1], "optB88-vdW": [0.05, 0.05, 13.0, 13.1, 13.1], "RPBE": [-0.11, 0.0, 13.0, 13.1, 13.1], "log10_prefactor": 13.9}, {"step": "H2* → 2 H*", "values": "as above"}], "(Cp)*": [{"step": "(Cp)* → CHCHCHCHCH*", "rev-vdW-DF2": [0.39, 1.22, 0.6, 2.7, 4.3], "r²SCAN+rVV10": [0.46, 1.29, -0.2, 2.1, 3.8], "optB88-vdW": [0.3, 1.26, 0.2, 2.4, 4.0], "RPBE": [0.48, 1.32, -0.5, 1.9, 3.6], "bonds_at_the_saddle": "C–C 2.10 Å", "log10_prefactor": 13.5}, {"step": "(Cp)* → cyclo[CCHCHCHCH]* + H*", "rev-vdW-DF2": [0.31, 1.56, -0.6, 2.1, 3.9], "r²SCAN+rVV10": [0.28, 1.74, -2.5, 0.5, 2.6], "optB88-vdW": [0.25, 1.51, 0.0, 2.5, 4.3], "RPBE": [0.3, 1.42, 0.9, 3.3, 5.0], "bonds_at_the_saddle": "C–H 1.56 Å", "log10_prefactor": 15.8}], "NO*": [{"step": "NO* → N* + O*", "values": "as above"}, {"step": "NO* → NO(g)", "rev-vdW-DF2": [2.61, 2.61, -10.2, -5.4, -2.1], "r²SCAN+rVV10": [2.76, 2.76, -11.7, -6.7, -3.2], "optB88-vdW": [2.64, 2.64, -10.5, -5.7, -2.3], "RPBE": [1.82, 1.82, -1.7, 1.6, 3.8], "log10_prefactor": 17.5}]}, "the_precursor_alone": {"about": "One dose and purge of the precursor on the clean face at 400 °C, in rev-vdW-DF2's simulation.", "gases_given_off_less_taken_up_per_nm2": {"NiCp(NO)(g)": -3.7, "CpH(g)": 0.57, "C2H2(g)": 0.13, "CH2CHCCH(g)": 0.064, "H2(g)": 0.014, "CO(g)": 0.0072}, "left_on_each_nm2": {"N*": 3.7, "O*": 3.7, "cyclo[CH(Si)CHCHCHCH]*": 2.6, "Ni*": 1.5, "CHCHCHC*": 0.44, "C2*": 0.05}, "one_of_its_routes": "2 NiSi(s) + NiCp(NO)(g) → Ni2Si(s) + Ni* + cyclo[CH(Si)CHCHCHCH]* + N* + O*", "steps": [{"step": "NiCp(NO)(g) → NiCp(NO)*", "values": "as above"}, {"step": "NiCp(NO)* → Ni(Cp)* + NO*", "values": "as above"}, {"step": "Ni(Cp)* → Ni* + (Cp)*", "values": "as above"}, {"step": "NO* → N* + O*", "values": "as above"}, {"step": "2 NiSi(s) → Ni2Si(s) + Si*", "reaction_energy_eV": {"rev-vdW-DF2": 0.1, "r²SCAN+rVV10": 0.01, "optB88-vdW": 0.14, "RPBE": 0.05}}, {"step": "(Cp)* + Si* → cyclo[CH(Si)CHCHCHCH]*", "values": "as above"}]}, "by_thermodynamics": {"about": "Each reactant's most favourable overall reaction by itself or with the film, whatever its rate, among the calculated solids and this network's gases, by rev-vdW-DF2's free energy at 300 °C.", "NiCp(NO)": {"reaction": "27/2 NiSi(s) + NiCp(NO)(g) → 29/4 Ni2Si(s) + 1/4 Si3N4(s) + 1/2 SiO2(s) + 5 SiC(s) + 5/2 H2(g)", "electronic energy, and free energy at 200, 300 and 400 °C with each gas at 1 bar, in eV": {"rev-vdW-DF2": [-8.32, -9.11, -9.18, -9.25], "r²SCAN+rVV10": [-9.8, -10.59, -10.66, -10.72], "optB88-vdW": [-8.98, -9.77, -9.84, -9.9], "RPBE": [-5.87, -6.66, -6.74, -6.8]}, "agreement": "The functionals agree on the sign at 300 °C, where they differ by up to 3.92 eV, or 43% of its mean size."}, "SiCl4": "none", "H2": "none"}, "decomposition_in_the_gas": {"method": "Single points in Gaussian bases in our DFT code, on PBE0-D3(BJ) structures, for the single steps that a search with the learned potential OrbMol-v2 found likeliest. Saddles have transition-state theory's rates, and bonds that break without one a ceiling, from rejoining at every collision. The rates are for 10 Pa of the vapour in 100 Pa of N2, and are forward ones alone, so less is lost where the products rejoin. Surfaces, chains and routes of several steps aren't counted, and can be far faster. Against 5 measured rates of silanes' and aluminium alkyls' eliminations at high pressure, the rates were off by a mean factor of 18.1 in ωB97M-V, 19.8 in PBE0-D3(BJ) and 86.0 in r²SCAN-D4. As free-energy barriers, in ωB97M-V, 8 differences between them of over 0.2 eV (0.68 on average) were 29% off, and 100% had the right sign. So ωB97M-V missed our pass mark (tenfold, with differences under 50% off and 85% right in sign). No transition metal's rate was checked, nor the slowing at low pressure. These rates aren't in the simulation.", "NiCp(NO)": {"fastest_at_400_°C": "NiCp(NO) → NiCp + NO", "doubts": ["Some of these results are doubtful; see the notes after them."], "log10 of a ceiling on the calculated channels' forward rate per second at 200, 300 and 400 °C": {"ωB97M-V": [-5.5, -1.3, 1.3], "PBE0-D3(BJ)": [-10.2, -5.0, -1.4], "r²SCAN-D4": [-22.2, -14.8, -9.7], "ωB97M(2)": [-17.9, -11.3, -6.7], "CCSD(T)": [-17.3, -10.8, -6.3]}, "notes_on_the_results": {"doubts": ["ωB97M-V's energy of NiCp(NO) → NiCp + NO is 108 kJ/mol below CCSD(T)'s 351 (both electronic), so the main value is unsure."]}}, "SiCl4": {"fastest_at_400_°C": "SiCl4 → SiCl3 + Cl", "log10 of a ceiling on the calculated channels' forward rate per second at 200, 300 and 400 °C": {"ωB97M-V": [-33.7, -25.2, -19.3], "PBE0-D3(BJ)": [-31.8, -23.6, -18.0], "r²SCAN-D4": [-31.6, -23.5, -17.9], "ωB97M(2)": [-33.3, -24.9, -19.1], "CCSD(T)": [-32.7, -24.4, -18.6]}}, "H2": {"fastest_at_400_°C": "H2 → 2 H", "log10 of a ceiling on the calculated channels' forward rate per second at 200, 300 and 400 °C": {"ωB97M-V": [-39.8, -31.6, -25.8], "PBE0-D3(BJ)": [-38.0, -30.1, -24.5], "r²SCAN-D4": [-39.4, -31.3, -25.6], "ωB97M(2)": [-39.8, -31.6, -25.8], "CCSD(T)": [-40.2, -31.9, -26.1]}}}}, "simulated_growth": {"about": "Simulated every 25 °C. Growth is the metal's atoms a nm² in the last cycle, and counts from 0.15. It's unlimited, as in chemical vapour deposition, if it's over 30 or if a dose of the precursor by itself still deposits over a quarter as much after 200 to 1,900 s of it, on the shared steps, which lack any traps or routes that this cycle's add. That deposit may then still be changing, by tenfold or more. What one reactant deposits otherwise is named at about that share, and etching is a net loss of the metal. Such rates assume an endless supply of gas. Self-limited growth needn't be saturated, since the cycle may clear the residues that stop a reactant by itself. A window is where growth is self-limited, the metal's share of the deposit is within 9 at.% of the film's, the precursor doesn't go on depositing with its residues, and no foreign solid is named. One is named only if it's favoured at the end of every dose (in unlimited growth, of the precursor's), among the elements and the incomplete set of compounds, nearly all binary, that were calculated. The face also has to hold over one atom a nm² of each of its foreign elements, even if only in whole ligands, so a solid may be favoured within a window too. Of several, the one that gains most for each of its atoms is named, though another may be more stable. All four functionals put every checked deposition from a halide, a carbonyl or RuO4 too far uphill, by about half of its enthalpy's mean size, so a lack of growth, or etching, may be false even where they agree.", "doubt": "Any metal from the precursor by itself grows at this compound face's rates, though it would soon cover the face, so such growth may be false. The precursor's carbon has no sink in the model's main runs, so any that stays shuts the face, and limits the growth by assumption. A lack of deposition by the precursor alone, or a window's upper end, is therefore no sign that it's stable. In the other limit, if its carbon can also become graphite with no barrier, which may be too easy, the precursor alone still stops up to 650 °C in rev-vdW-DF2. Other residues, or fragments that don't reach bare C, can still shut the face, so that is no sign of stability either. Near or below the simulated amounts of O*, DFT's layers rebuild the face or react, so their saturation is unsure, and a real face may go on reacting.", "rev-vdW-DF2": {"outcomes": {"50 to 150 °C": "no growth of NiSi, with solid Si3N4 favoured", "175 to 325 °C": "no growth of NiSi, with solid SiO2 favoured", "350 to 425 °C": "self-limited growth, with solid SiO2 favoured", "450 to 475 °C": "self-limited growth, off the film's composition, with solid SiO2 favoured", "500 °C": "self-limited growth, off the film's composition, with solid Si3N4 favoured", "525 °C": "self-limited growth, off the film's composition; a dose converts or removes nearly all of the main solid within reach, so the amounts may depend on that assumed depth", "550 to 600 °C": "self-limited growth, off the film's composition", "625 to 650 °C": "unlimited growth, off the film's composition, with solid Si3N4 favoured"}, "°C": [100, 150, 200, 250, 300, 350, 400], "Ni in a cycle": [0, 0.021, 0, 0.0091, 0.04, 0.19, 0.6], "Si in a cycle": [0, 0.01, 0, 0.028, 0.04, 0.18, 0.53], "Ni from the precursor alone, with no sink for its carbon": [0, 0, 0, 0, 0, 0, 0], "Ni from the precursor alone, if its residues can form solids, and its carbon graphite, with no barrier": [0, 0, 0, 0, 0, 0, 0], "still_changing_in_the_last_cycle": "150 to 175 and 250 to 275 °C", "earlier_cycles_that_did_grow_where_the_last_doesn't,_if_ten_or_more": {"200 °C": 15, "225 °C": 13, "250 °C": 12, "275 °C": 11, "300 °C": 11, "325 °C": 15}, "C left in broken ligands by its first dose": [13, 13, 15, 16, 15, 15, 15], "at_325_°C_where_the_cycles_give_no_growth": {"left_on_each_nm2": {"O*": 10, "Si*": 6.9, "SiCl*": 0.07}, "most_limiting_step": "OH* + H* → H2O*, in the dose and purge of H2. Its barrier on the bare face is 1.20 eV. Made ten times faster both ways, it raises the growth a few cycles later from 0.091 to 0.16, the most of 19 tried that pile up no residue. Over the last 20 of 200 more cycles the mean growth is 0.17 with that haste, and 0.091 without."}}, "r²SCAN+rVV10": {"outcomes": {"50 to 200 °C": "no growth of NiSi, with solid Si3N4 favoured", "225 to 400 °C": "no growth of NiSi, with solid SiO2 favoured", "425 to 475 °C": "self-limited growth, with solid SiO2 favoured", "500 to 550 °C": "self-limited growth, off the film's composition, with solid SiO2 favoured", "575 °C": "self-limited growth, off the film's composition; a dose converts or removes nearly all of the main solid within reach, so the amounts may depend on that assumed depth", "600 to 650 °C": "self-limited growth, off the film's composition"}, "°C": [100, 150, 200, 250, 300, 350, 400], "Ni in a cycle": [0, 0, 0.021, -0.011, 0.042, 0.045, 0.096], "Si in a cycle": [0, 0, 0.0099, -0.011, 0.077, 0.044, 0.093], "Ni from the precursor alone, with no sink for its carbon": [0, 0, 0, 0, 0, 0, 0], "Ni from the precursor alone, if its residues can form solids, and its carbon graphite, with no barrier": [0, 0, 0, 0, 0, 0, 0], "still_changing_in_the_last_cycle": "200 and 275 to 300 °C", "earlier_cycles_that_did_grow_where_the_last_doesn't,_if_ten_or_more": {"225 °C": 12, "300 °C": 10, "325 °C": 11, "350 °C": 13, "375 °C": 12, "400 °C": 12}, "C left in broken ligands by its first dose": [13, 13, 13, 15, 15, 15, 15], "at_400_°C_where_the_cycles_give_no_growth": {"left_on_each_nm2": {"O*": 10, "Si*": 7.0, "Ni*": 0.072}, "most_limiting_step": "H2O* → H2O(g), in the dose and purge of H2. Its barrier on the bare face is 0.77 eV. Made ten times faster both ways, it raises the growth a few cycles later from 0.096 to 0.52, the most of 15 tried that pile up no residue. Over the last 20 of 200 more cycles the mean growth is 0.54 with that haste, and 0.096 without."}}, "optB88-vdW": {"outcomes": {"50 to 200 °C": "no growth of NiSi, with solid Si3N4 favoured", "225 to 450 °C": "no growth of NiSi, with solid SiO2 favoured", "475 °C": "self-limited growth, off the film's composition, with solid SiO2 favoured", "500 to 550 °C": "self-limited growth, off the film's composition, with solid Si3N4 favoured", "575 °C": "self-limited growth, off the film's composition", "600 to 650 °C": "unlimited growth, off the film's composition, with solid Si3N4 favoured"}, "°C": [100, 150, 200, 250, 300, 350, 400], "Ni in a cycle": [0, 0, 0.021, 0.017, 0, 0.006, 0.031], "Si in a cycle": [0, 0, 0.011, 0.021, 0, 0.006, 0.031], "Ni from the precursor alone, with no sink for its carbon": [0, 0, 0, 0, 0, 0, 0], "Ni from the precursor alone, if its residues can form solids, and its carbon graphite, with no barrier": [0, 0, 0, 0, 0, 0, 0], "still_changing_in_the_last_cycle": "175 to 325 and 400 °C", "earlier_cycles_that_did_grow_where_the_last_doesn't,_if_ten_or_more": {"275 °C": 10, "300 °C": 15, "325 °C": 17, "350 °C": 19, "375 °C": 19, "400 °C": 20}, "C left in broken ligands by its first dose": [13, 14, 16, 16, 15, 15, 15], "at_400_°C_where_the_cycles_give_no_growth": {"left_on_each_nm2": {"O*": 10, "Si*": 7.1, "N*": 0.07}, "most_limiting_step": "OH* + H* → H2O*, in the dose and purge of H2. Its barrier on the bare face is 1.28 eV. Made ten times faster both ways, it raises the growth a few cycles later from 0.031 to 0.1, the most of 17 tried that pile up no residue. Over the last 20 of 200 more cycles the mean growth is 0.14 with that haste, and 0.03 without."}}, "RPBE": {"outcomes": {"50 to 150 °C": "no growth of NiSi, with solid Si3N4 favoured", "175 to 300 °C": "no growth of NiSi, with solid SiO2 favoured", "325 °C": "no growth of NiSi, with solid C favoured", "350 °C": "no growth of NiSi, with solid SiO2 favoured", "375 °C": "no growth of NiSi", "400 to 575 °C": "self-limited growth, off the film's composition", "600 to 650 °C": "unlimited growth, off the film's composition, with solid C favoured"}, "°C": [100, 150, 200, 250, 300, 350, 400], "Ni in a cycle": [0, 0, 0, 0.0051, 0.012, 0.029, 0.23], "Si in a cycle": [0, 0, 0, 0, 0, 0, 0], "Ni from the precursor alone, with no sink for its carbon": [0, 0, 0, 0, 0, 0, 0.021], "Ni from the precursor alone, if its residues can form solids, and its carbon graphite, with no barrier": [0, 0, 0, 0, 0, 0, 0.022], "still_changing_in_the_last_cycle": "225 and 325 to 350 °C", "earlier_cycles_that_did_grow_where_the_last_doesn't,_if_ten_or_more": {"375 °C": 11}, "C left in broken ligands by its first dose": [13, 15, 15, 15, 15, 11, 8.1], "at_375_°C_where_the_cycles_give_no_growth": {"left_on_each_nm2": {"O*": 9.1, "Ni*": 7.0, "N*": 0.33}, "most_limiting_step": "2 OH* → H2O* + O*, in the dose and purge of H2. Its barrier on the bare face is 0.79 eV. Made ten times faster both ways, it raises the growth a few cycles later from 0.15 to 0.27, the most of 11 tried that pile up no residue. Over the last 20 of 200 more cycles the mean growth is 0.3 with that haste, and 0.15 without."}}, "rev-vdW-DF2, if every adsorbate crowds every other": {"50 °C": "no growth of NiSi, with solid Si3N4 favoured", "75 to 225 °C": "no growth of NiSi, with solid C favoured", "250 °C": "no growth of NiSi, with solid Si3N4 favoured", "275 °C": "no growth of NiSi, with solid C favoured", "300 °C": "no growth of NiSi, with solid Si3N4 favoured", "325 °C": "no growth of NiSi, with solid C favoured", "350 to 425 °C": "no growth of NiSi, with solid SiO2 favoured", "450 to 475 °C": "self-limited growth, off the film's composition, with solid SiO2 favoured", "500 to 575 °C": "self-limited growth, off the film's composition", "600 to 650 °C": "unlimited growth, off the film's composition"}, "rev-vdW-DF2, if a metal atom can join or leave the film with one halogen, as at a kink": {"50 to 150 °C": "no growth of NiSi, with solid Si3N4 favoured", "175 to 325 °C": "no growth of NiSi, with solid SiO2 favoured", "350 to 425 °C": "self-limited growth, with solid SiO2 favoured", "450 to 475 °C": "self-limited growth, off the film's composition, with solid SiO2 favoured", "500 °C": "self-limited growth, off the film's composition, with solid Si3N4 favoured", "525 °C": "self-limited growth, off the film's composition; a dose converts or removes nearly all of the main solid within reach, so the amounts may depend on that assumed depth", "550 to 600 °C": "self-limited growth, off the film's composition", "625 to 650 °C": "unlimited growth, off the film's composition, with solid Si3N4 favoured"}}, "one_simulated_cycle": {"about": "Cycle 38 of rev-vdW-DF2's simulation at 375 °C, on each nm². Only the largest amounts are given.", "doses": [{"dose": "NiCp(NO)", "gases_given_off_less_taken_up": {"NiCp(NO)(g)": -0.35}, "left_after_its_purge": {"O*": 9.8, "Si*": 5.9, "N*": 0.42, "cyclo[CH(Si)CHCHCHCH]*": 0.35, "Ni*": 0.1}, "change_in_solids": {"NiSi(s)": 0.99, "Ni2Si(s)": -0.12, "Ni3Si2(s)": -0.12}}, {"dose": "SiCl4", "gases_given_off_less_taken_up": {"SiCl4(g)": -0.33}, "left_after_its_purge": {"O*": 9.8, "Si*": 4.7, "SiCl*": 1.2, "N*": 0.42, "cyclo[CH(Si)CHCHCHCH]*": 0.3, "cyclo[CH(SiCl)CHCHCHCH]*": 0.051}, "change_in_solids": {"NiSi(s)": 0.59, "Ni3Si2(s)": -0.12, "Ni2Si(s)": -0.08}}, {"dose": "H2", "gases_given_off_less_taken_up": {"H2(g)": -1.7, "HCl(g)": 1.3, "NH3(g)": 0.35, "CpH(g)": 0.35, "H2O(g)": 0.35}, "left_after_its_purge": {"O*": 9.4, "Si*": 6.9, "Ni*": 0.15, "N*": 0.063}, "change_in_solids": {"NiSi(s)": -1.3, "Ni3Si2(s)": 0.25, "Ni2Si(s)": 0.2}}]}, "simulated_window_up_to_400_°C": {"rev-vdW-DF2": "none", "r²SCAN+rVV10": "none", "optB88-vdW": "none", "RPBE": "none", "agreement": "No functional has one.", "rev-vdW-DF2, if every adsorbate crowds every other": "none", "rev-vdW-DF2, if a metal atom can join or leave the film with one halogen, as at a kink": "none", "self-limited growth, without the window's other conditions": {"rev-vdW-DF2": "350 to 400 °C", "r²SCAN+rVV10": "none", "optB88-vdW": "none", "RPBE": "400 °C"}}}